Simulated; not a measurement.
{"formula": "K2PdI4", "space_group": "I4/mmm", "property": "spin–orbit splittings at the band edges", "method": {"name": "r²SCAN with spin–orbit coupling", "program": "dft", "known_error": "In our tests on 11 semiconductors with no atom heavier than tellurium, r²SCAN's split-off energies were typically 5% under the measured ones (in Carrier and Wei, arXiv:cond-mat/0403409), while its gaps are usually too narrow, and its spin splittings have had only one test against measurement (Sakano et al., arXiv:1205.3005)."}, "notes": ["The bands, and so the gap, were made self-consistent with spin–orbit coupling, with no atom moved.", "The crystal has an inversion, which with time reversal keeps every level twofold, so no band's spins are split.", "Coordinates of k are in the reciprocal axes of the conventional cell."], "caution": "The crystal's structure or ground state is in some doubt; see the notes after the results.", "structure": {"cell": {"a": 7.931, "c": 9.017}, "sites": [["K", "4d", 0, 0.5, 0.25], ["Pd", "2a", 0, 0, 0], ["I", "8h", 0.2352, 0.2352, 0]], "relaxed_in": "r²SCAN+rVV10", "starting_structure": "a calculated one from the Alexandria database"}, "values": {"r²SCAN_gap_without_the_coupling_eV": 1.03, "r²SCAN_gap_with_the_coupling_eV": 0.98, "valence_top_at": "zone-boundary point k = (0, 0, 1)", "conduction_bottom_at": "zone-boundary point k = (0.5, 0.5, 0.5)", "valence_spin_splitting_meV": 0, "valence_spin_splitting_coefficient_α_eV_Å": 0, "conduction_spin_splitting_meV": 0, "conduction_spin_splitting_coefficient_α_eV_Å": 0}, "ground_state": {"method": "r²SCAN+rVV10", "program": "dft", "energy_above_hull_meV_per_atom": 37, "magnetic_order": "none"}, "notes_on_the_results": {"notes": ["Without the coupling, neither edge is a threefold level that lies clear of the other bands, so no split-off energy is given.", "The remaining notes are on the crystal's structure and ground state.", "In our tests on compounds of Rh, Ir, Pd, Pt or Au with oxygen or a halogen, so narrow a gap in r²SCAN+rVV10 was typically 45 to 65% narrower than HSE06's, which may itself be too wide."]}, "run_times": {"this_property": ["r²SCAN single point, 2 runs (7 atoms): 3 s (32 k-points) and 14 s (128 k-points) on 4 vCPUs.", "r²SCAN single point with band energies, 2 runs (7 atoms, 32 k-points): 15 s (bands at 19 k-points) and 20 s (bands at 37 k-points) on 4 vCPUs (Intel Xeon).", "r²SCAN+SOC single point with band energies (7 atoms, 32 k-points, with a search for the band edges over many further k-points): 11 s on 16 vCPUs (Intel Xeon).", "Together these used 6.4 vCPU-minutes."]}}